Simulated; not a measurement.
{"subject": "Diffusion of one Zr adatom at a B step (with a triangular microfacet) of Pd(111)", "series": ["Adatoms at a B step (with a triangular microfacet) of Pd(111), in which the adatom changes", "Zr adatoms at a B step (with a triangular microfacet) of metals' close-packed faces, in which the substrate's metal changes"], "substrate": "The cell has Pd₉₆ and one adatom, in 10.96 × 12.85 Å at 90°, and is 24.9 Å high. It was cut from the fcc crystal (a = 3.875 Å in PBEsol), with close-packed rows along x, and its lowest 48 atoms are held. The slab is the vicinal (3 3 2) face, whose straight steps have no kinks and lie only five or six rows apart. The clean slab was relaxed in each semilocal method, also from one random shake, which found nothing lower by over 0.02 eV. No other reconstruction was tried, whatever the real face does.", "method": {"PBEsol": "Plane-wave PAW in the DFT code, with a cutoff of 420 eV (the middle of a smooth one), 3 × 3 k-points centred on Γ, Gaussian smearing of 0.15 eV extrapolated to zero, and a dipole correction. Sites and saddles were run without spin, unless a test of each found a lower magnetic state. Each site and saddle is converged to 0.03 eV/Å on DFT's own forces, and each saddle's DFT curvature along its path is negative or nearly zero, unless a doubt says otherwise. Forces had an SCF tolerance of 1e-6 eV an atom, which is looser than the default. Each energy had the default, and the program's search for lower electronic states. In a magnetic slab that search keeps the order of the slab's moments.", "r²SCAN+rVV10": "Converged in the same way at its own lattice constant (+0.4%), with a cutoff of 450 eV. Its points began at PBEsol's, and it had no search of its own for other sites or paths.", "RPBE": "Converged in the same way at its own lattice constant (+2.7%), with a cutoff of 420 eV. PBEsol's points didn't give its barriers, so it had a search of its own, from those paths.", "search": "The learned potential PET-MAD-S v1.6.0 and then PET-OMAD-S v1.0.0, corrected to this case's 31 PBEsol points, proposed the structures. From 18 unlike places it found 5 sites and traced 4 paths between sites, and 1 exchange with one surface atom, of which DFT followed the lowest if it came within about 0.6 eV of the hops. Every energy here is DFT's, but which sites a saddle joins, and the stability of each point in other directions, rest on that corrected potential.", "left_out": "The energies have no zero-point or thermal part, and no spin–orbit coupling. The cell is neutral, and the surface has no defects but those named."}, "known_errors": ["Against 5 measured barriers along steps, r²SCAN+rVV10's median error is 35% (0.27 eV), and against 10 measured Ehrlich–Schwoebel barriers it is 0.15 eV (120% of their mean size), with 0.68 eV the worst. PBEsol's are 39% and 136%, and RPBE's 30% and 98%. Always guessing the median measured value would err by 18% and 0.05 eV (44%), so both miss our marks. It was noticed afterwards that one measured descent probably counts from a trap at the step's brink. Counted so, r²SCAN+rVV10's median error falls to 0.10 eV (85%), which still misses. Real steps have kinks, at which descent can be easier. On flat faces, mostly of metals, r²SCAN+rVV10's barriers have a median error of 26% against 87 measurements, which misses our mark of 20%.", "Against 26 measured adsorption energies of metal atoms, nearly all on metals, r²SCAN+rVV10's median error is 26% (0.53 eV; always guessing the measured median gives 15%), and it binds too strongly in 21. That misses our mark of 10%.", "A harder search from other starts, begun on another potential, was made for 7 random cases of this sort (1 slower one had not ended, and may do worse). It changed none of 27 barriers by over 0.03 eV, and 1 more had a value in only one of the searches. Rearranged structures are only met by chance, and it met one over 0.1 eV below the usual search's lowest in none of those cases.", "In 4 random cases at steps, one more layer with a finer k-mesh and more vacuum changed barriers by a mean of 0.02 eV (4% of their mean size) and at most 0.05 eV, and adsorption energies by a mean of 0.01 eV (1% or less of their mean size) and at most 0.01 eV. It changed one case's Ehrlich–Schwoebel barriers by more, from +0.09 to -0.06 eV by a hop, and from -0.07 to -0.16 by exchange. Wider terraces weren't tried. "], "meanings": "An adsorption energy is from the clean slab and the free atom, and is negative where the atom binds. The terrace's hop runs along the step, between the first and second rows behind the edge's own. A barrier for descending counts from the lowest site at the brink, or from the terrace's if the brink has none. An Ehrlich–Schwoebel barrier is the descent's saddle less that of the terrace's hop. In an exchange the adatom takes the place of an atom of the edge, and pushes it out to the step's foot. Exchange on the terrace and along the foot isn't covered, though on some (100) faces it is the terrace's easier move.", "doubts": ["Some of these results are doubtful; see the notes after them."], "energies_eV": {"barrier for hopping on the terrace": {"PBEsol": 0.118, "r²SCAN+rVV10": 0.091, "RPBE": 0.069}, "barrier for hopping along the step's foot": {"PBEsol": 0.389, "r²SCAN+rVV10": 0.437, "RPBE": 0.291}, "barrier for descending by a hop": {"PBEsol": 1.214, "r²SCAN+rVV10": 1.237, "RPBE": 1.17}, "Ehrlich–Schwoebel barrier, by a hop": {"PBEsol": 1.2, "r²SCAN+rVV10": 1.254, "RPBE": 1.142}, "barrier for descending by exchange": {"PBEsol": 0.002, "r²SCAN+rVV10": 0.015, "RPBE": 0.023}, "Ehrlich–Schwoebel barrier, by exchange": {"PBEsol": -0.012, "r²SCAN+rVV10": 0.032, "RPBE": -0.004}, "energy at the step's foot, from the terrace": {"PBEsol": -1.254, "RPBE": -1.151}, "adsorption energy at the step's foot": {"PBEsol": -9.28, "r²SCAN+rVV10": -8.429, "RPBE": -7.777}, "adsorption energy in the rearranged structure": {"PBEsol": -9.726}}, "agreement_between_methods": ["The barrier for hopping along the step's foot spans 0.146 eV among these 3 methods, or 39% of their mean size.", "The adsorption energy at the step's foot spans 1.503 eV among these 3 methods, or 18% of their mean size.", "Of descent by a hop and descent by exchange, descent by exchange is lower in PBEsol, r²SCAN+rVV10 and RPBE."], "rates_per_second": {"about": "At 25, 100, 250 and 400 °C, for crossing one copy of that saddle from the site that its barrier counts from, by transition-state theory with no tunnelling or recrossing. Every method takes PBEsol's prefactors, which treat the adatom alone, on a held slab, as a quantum harmonic oscillator. The prefactors haven't been checked against measurements, and an error of 0.1 eV in a barrier changes a rate 49-fold at 25 °C and 5.6-fold at 400 °C.", "hopping on the terrace": {"prefactor": "3.0e12, 3.0e12, 3.0e12, 3.0e12 (from vibrations of 3.5, 3.7 and 6.9 THz at the site, and 4.4 and 6.7 THz across the saddle)", "note": "The barrier is under 3 kT from 25 °C in RPBE, and from 100 °C in r²SCAN+rVV10, and from 250 °C in PBEsol. The motion is then no longer by separate hops, and the rate is only a scale.", "PBEsol": "3.0e10, 7.6e10, 2.2e11, 3.9e11", "r²SCAN+rVV10": "8.7e10, 1.8e11, 4.0e11, 6.2e11", "RPBE": "2.0e11, 3.5e11, 6.4e11, 9.1e11", "fastest_over_slowest": "6.7, 4.6, 3, 2.3"}, "hopping along the step's foot": {"prefactor": "1.9e12, 2.0e12, 2.0e12, 2.0e12 (from vibrations of 2.7, 4.0 and 5.8 THz at the site, and 5.5 and 5.8 THz across the saddle)", "PBEsol": "5.2e5, 1.1e7, 3.5e8, 2.4e9", "r²SCAN+rVV10": "8.0e4, 2.4e6, 1.2e8, 1.0e9", "RPBE": "2.3e7, 2.3e8, 3.1e9, 1.3e10", "fastest_over_slowest": "2.9e2, 94, 25, 12"}, "descending by a hop": {"prefactor": "1.4e12, 1.4e12, 1.4e12, 1.4e12 (from vibrations of 1.7, 4.6 and 6.8 THz at the site, and 5.8 and 6.5 THz across the saddle)", "PBEsol": "4.2e-9, 5.6e-5, 2.8e0, 1.1e3", "r²SCAN+rVV10": "1.7e-9, 2.7e-5, 1.7e0, 7.6e2", "RPBE": "2.3e-8, 2.2e-4, 7.4e0, 2.4e3", "fastest_over_slowest": "14, 8, 4.4, 3.2"}, "descending by exchange": {"prefactor": "3.0e12, 3.0e12, 3.0e12, 3.0e12 (assumed to be that for hopping on the terrace, so these rates may be tenfold off or more)", "note": "The barrier is under 3 kT from 25 °C in PBEsol, r²SCAN+rVV10 and RPBE. The motion is then no longer by separate hops, and the rate is only a scale.", "PBEsol": "2.8e12, 2.8e12, 2.8e12, 2.9e12", "r²SCAN+rVV10": "1.7e12, 1.9e12, 2.1e12, 2.3e12", "RPBE": "1.2e12, 1.5e12, 1.8e12, 2.0e12", "fastest_over_slowest": "2.3, 1.9, 1.6, 1.4"}}, "sites_and_saddles_in_PBEsol": {"terrace site": {"nearest_neighbours_A": "2 Pd at 2.37, 1 Pd at 2.38", "distance_beyond_the_edge's_row_A": -3.88, "height_over_the_edge's_row_A": 1.77, "most_displaced_atom_of_the_slab": "Pd, by 0.15 Å", "adatom's_Bader_charge_e": 1.4, "adatom's_Hirshfeld_moment_muB": 0.0, "change_in_the_work_function_eV": -0.9, "atoms_around_the_adatom_A": "Zr 0.00 0.00 0.00; Pd -1.48 -0.51 -1.78; Pd 1.48 -0.51 -1.78; Pd 0.00 1.97 -1.33; Pd 0.00 -2.77 -2.12; Pd -2.74 1.84 -1.34; Pd 2.74 1.84 -1.34; Pd 0.00 0.73 -3.82"}, "saddle on the terrace": {"energy_over_the_terrace_site_eV": 0.118, "nearest_neighbours_A": "1 Pd at 2.33, 1 Pd at 2.34, 1 Pd at 2.50", "distance_beyond_the_edge's_row_A": -3.25, "height_over_the_edge's_row_A": 1.76, "most_displaced_atom_of_the_slab": "Pd, by 0.25 Å", "adatom's_Bader_charge_e": 1.4, "adatom's_Hirshfeld_moment_muB": 0.0, "change_in_the_work_function_eV": -0.88, "adatom's_rough_share_of_the_motion_along_the_path": 0.53, "atoms_around_the_adatom_A": "Zr 0.00 0.00 0.00; Pd 1.12 1.42 -1.48; Pd -0.48 -1.23 -1.94; Pd -1.74 1.20 -1.33; Pd 2.28 -1.05 -1.74; Pd -0.39 3.59 -1.13; Pd -3.18 -1.10 -1.85; Pd 0.96 0.12 -3.91"}, "site at the brink": {"energy_over_the_terrace_site_eV": 0.103, "nearest_neighbours_A": "2 Pd at 2.33, 1 Pd at 2.59", "distance_beyond_the_edge's_row_A": -2.16, "height_over_the_edge's_row_A": 1.71, "most_displaced_atom_of_the_slab": "Pd, by 0.22 Å", "adatom's_Bader_charge_e": 1.4, "adatom's_Hirshfeld_moment_muB": 0.0, "change_in_the_work_function_eV": -0.9, "atoms_around_the_adatom_A": "Zr 0.00 0.00 0.00; Pd 1.58 0.13 -1.71; Pd -1.58 0.13 -1.71; Pd 0.00 2.33 -1.12; Pd 0.00 -2.11 -1.85; Pd 0.00 1.39 -3.66; Pd 2.77 2.46 -1.28; Pd -2.77 2.46 -1.28; Pd 2.78 -2.21 -2.00; Pd -2.78 -2.21 -2.00"}, "saddle of the descent by a hop": {"energy_over_the_terrace_site_eV": 1.318, "nearest_neighbours_A": "2 Pd at 2.26", "distance_beyond_the_edge's_row_A": 0.75, "height_over_the_edge's_row_A": 1.36, "most_displaced_atom_of_the_slab": "Pd, by 0.27 Å", "adatom's_Bader_charge_e": 1.28, "adatom's_Hirshfeld_moment_muB": 0.0, "change_in_the_work_function_eV": -0.96, "adatom's_rough_share_of_the_motion_along_the_path": 0.88, "atoms_around_the_adatom_A": "Zr 0.00 0.00 0.00; Pd 1.64 -0.49 -1.47; Pd -1.64 -0.49 -1.47; Pd 0.00 -2.68 -1.67; Pd 0.00 0.84 -3.20; Pd -2.78 -2.83 -1.78; Pd 2.78 -2.83 -1.78; Pd -1.37 -1.54 -3.87; Pd 1.37 -1.54 -3.87"}, "saddle of the descent by exchange": {"energy_over_the_terrace_site_eV": 0.105, "nearest_neighbours_A": "2 Pd at 2.34, 1 Pd at 2.51", "distance_beyond_the_edge's_row_A": -1.95, "height_over_the_edge's_row_A": 1.71, "most_displaced_atom_of_the_slab": "Pd, by 0.20 Å", "adatom's_Bader_charge_e": 1.39, "adatom's_Hirshfeld_moment_muB": 0.0, "change_in_the_work_function_eV": -0.91, "adatom's_rough_share_of_the_motion_along_the_path": 0.75, "atoms_around_the_adatom_A": "Zr 0.00 0.00 0.00; Pd 1.56 -0.08 -1.74; Pd -1.56 -0.08 -1.74; Pd 0.00 2.21 -1.18; Pd 0.00 -2.32 -1.92; Pd -2.76 2.26 -1.31; Pd 2.76 2.26 -1.31; Pd 0.00 1.19 -3.70"}, "site at the step's foot": {"energy_over_the_terrace_site_eV": -1.254, "nearest_neighbours_A": "1 Pd at 2.49, 2 Pd at 2.54, 2 Pd at 2.59", "distance_beyond_the_edge's_row_A": 2.34, "height_over_the_edge's_row_A": -0.14, "most_displaced_atom_of_the_slab": "Pd, by 0.16 Å", "adatom's_Bader_charge_e": 1.51, "adatom's_Hirshfeld_moment_muB": 0.0, "change_in_the_work_function_eV": -0.44, "atoms_around_the_adatom_A": "Zr 0.00 0.00 0.00; Pd 0.00 -1.02 -2.27; Pd 1.39 1.33 -1.66; Pd -1.39 1.33 -1.66; Pd 1.37 -2.19 -0.18; Pd -1.38 -2.19 -0.18; Pd 2.75 -0.96 -2.14; Pd -2.75 -0.96 -2.14; Pd 0.00 3.65 -1.34"}, "saddle along the step's foot": {"energy_over_the_terrace_site_eV": -0.865, "nearest_neighbours_A": "1 Pd at 2.38, 1 Pd at 2.39, 2 Pd at 2.55", "distance_beyond_the_edge's_row_A": 2.13, "height_over_the_edge's_row_A": -0.24, "most_displaced_atom_of_the_slab": "Pd, by 0.38 Å", "adatom's_Bader_charge_e": 1.51, "adatom's_Hirshfeld_moment_muB": 0.0, "change_in_the_work_function_eV": -0.41, "adatom's_rough_share_of_the_motion_along_the_path": 0.74, "atoms_around_the_adatom_A": "Zr 0.00 0.00 0.00; Pd 0.00 -2.38 0.16; Pd 0.00 1.66 -1.72; Pd 1.38 -0.82 -1.98; Pd -1.38 -0.82 -1.98; Pd 2.72 -2.13 -0.07; Pd -2.72 -2.13 -0.07; Pd -2.73 1.51 -1.58; Pd 2.73 1.51 -1.58; Pd 0.00 -3.19 -2.48; Pd 0.00 0.32 -4.13"}, "rearranged structure": {"energy_over_the_terrace_site_eV": -1.699, "nearest_neighbours_A": "1 Pd at 2.61, 2 Pd at 2.62, 1 Pd at 2.69, 1 Pd at 2.71, 1 Pd at 2.74, 1 Pd at 2.75, 1 Pd at 2.76", "distance_beyond_the_edge's_row_A": 0.12, "height_over_the_edge's_row_A": -0.01, "most_displaced_atom_of_the_slab": "Pd, by 2.71 Å, with its neighbours 1 Zr at 2.61, 1 Pd at 2.63, 1 Pd at 2.68, 1 Pd at 2.71, 1 Pd at 2.76 Å", "adatom's_Bader_charge_e": 1.62, "adatom's_Hirshfeld_moment_muB": 0.0, "change_in_the_work_function_eV": -0.24, "atoms_around_the_adatom_A": "Zr 0.00 0.00 0.00; Pd 1.32 2.20 0.46; Pd -0.01 -1.16 -2.35; Pd -1.37 1.24 -1.87; Pd 1.38 1.19 -1.98; Pd -2.71 -0.08 0.06; Pd 1.36 -2.36 -0.29; Pd 2.75 -0.07 0.06; Pd -1.37 -2.38 -0.29; Pd -2.74 -1.15 -2.38; Pd 2.74 -1.16 -2.38; Pd -0.02 3.54 -1.45"}}, "clean_surface": {"work_function_eV": {"PBEsol": 5.19, "r²SCAN+rVV10": 5.08, "RPBE": 4.87}, "largest_Hirshfeld_moment_of_an_atom_muB": {"PBEsol": 0.0, "r²SCAN+rVV10": 0.47, "RPBE": 0.37}}, "free_atom": {"moment_muB": {"PBEsol": 4.0, "r²SCAN+rVV10": 4.0, "RPBE": 2.0}, "note": "Each is that method's lowest state, while the real atom has 2 unpaired electrons (by ASE's table)."}, "notes_on_the_results": {"doubts": ["The search in RPBE ended with a site or path that DFT hadn't converged and that might change a barrier.", "The search met a structure in which the atom has gone beneath the surface, or displaced or reacted with its atoms, and which is 0.45 eV lower in PBEsol and 0.60 eV lower in RPBE. So any barriers are those of a metastable adatom. In PBEsol that structure is the exchange's end.", "For the terrace site, saddle on the terrace, site at the brink, saddle of the descent by a hop, saddle of the descent by exchange, site at the step's foot, saddle along the step's foot, rearranged structure and clean slab, the program warned in PBEsol that it couldn't rule out a lower magnetic state.", "For the terrace site, saddle on the terrace, site at the brink, saddle of the descent by a hop and saddle of the descent by exchange, the program warned in r²SCAN+rVV10 that it couldn't confirm the electronic state as the lowest.", "The clean slab is magnetic in r²SCAN+rVV10 (up to 0.47 μB on an atom) and RPBE (up to 0.37 μB on an atom), but not in PBEsol. That magnetism may be an error of the functional, which its values then carry."]}, "run_times": ["r²SCAN+rVV10 relaxation of a bulk metal in the DFT code (1 atoms): 9 s on 8 vCPUs (AMD EPYC).", "r²SCAN+rVV10 relaxation of a clean slab (96 atoms): 2,330 s on 16 vCPUs (Intel Xeon).", "PBEsol relaxation of a bulk metal in the DFT code (1 atoms): 7 s on 8 vCPUs (AMD EPYC).", "PBEsol relaxation of a clean slab, 2 runs (96 atoms): 336 to 835 s each on 16 vCPUs (AMD EPYC, AMD EPYC 9755).", "search for sites and paths on the learned potential PET-MAD-S v1.6.0 (97 atoms): 385 s on 8 vCPUs (Intel Xeon).", "PBEsol single points that steer the search in the DFT code, 6 runs (97 atoms): 18 to 26 s each on one H100.", "search for sites and paths on the learned potential PET-OMAD-S v1.0.0, corrected to the DFT points so far, 9 runs (97 atoms): 136 to 327 s each on 8 vCPUs (AMD EPYC, Intel Xeon).", "PBEsol points that settle a minimum, and its search for lower states, in the DFT code, 5 runs (97 atoms): 54 to 76 s each on one H100.", "PBEsol points that settle a saddle, and its search for lower states, in the DFT code, 4 runs (97 atoms): 58 to 85 s each on one H100.", "PBEsol single point of a clean slab, with the search for lower states, in the DFT code (96 atoms): 1,041 s on 16 vCPUs (AMD EPYC).", "PBEsol states of a free atom in the DFT code (1 atoms): 100 s on 8 vCPUs (AMD EPYC).", "PBEsol single points for the adatom's vibrations in the DFT code, 6 runs (97 atoms): 26 to 30 s each on one H100.", "r²SCAN+rVV10 single point of a clean slab, with the search for lower states, in the DFT code (96 atoms): 1,230 s on 16 vCPUs (AMD EPYC 9755).", "r²SCAN+rVV10 states of a free atom in the DFT code (1 atoms): 291 s on 8 vCPUs (AMD EPYC).", "r²SCAN+rVV10 points that settle a minimum, and its search for lower states, in the DFT code, 3 runs (97 atoms): 69 to 83 s each on one H100.", "r²SCAN+rVV10 points that settle a saddle, and its search for lower states, in the DFT code, 4 runs (97 atoms): 67 to 83 s each on one H100.", "RPBE relaxation of a bulk metal in the DFT code (1 atoms): 12 s on 8 vCPUs (AMD EPYC).", "RPBE relaxation of a clean slab, 2 runs (96 atoms): 258 to 980 s each on 16 vCPUs (AMD EPYC 9755).", "RPBE single point of a clean slab, with the search for lower states, in the DFT code (96 atoms): 571 s on 16 vCPUs (AMD EPYC).", "RPBE states of a free atom in the DFT code (1 atoms): 22 s on 8 vCPUs (AMD EPYC).", "RPBE points that settle a minimum, and its search for lower states, in the DFT code, 5 runs (97 atoms): 41 to 59 s each on one H100.", "RPBE points that settle a saddle, and its search for lower states, in the DFT code, 10 runs (97 atoms): 54 to 126 s each on one H100.", "RPBE single points that steer the search in the DFT code, 2 runs (97 atoms): 37 to 38 s each on one H100."]}